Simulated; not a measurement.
{"formula": "Pd5GeSb", "space_group": "P4/mmm", "property": "optical response and colour of a metal", "method": {"name": "r²SCAN", "program": "dft", "known_error": "In our tests on 21 metals, its reflectance near 633 nm missed the measured one by 4 percentage points in the median, but by 19 to 28 in copper, TiN and AuAl₂, and in an earlier test by 38 in VN."}, "notes": ["The spectrum is that of independent particles, without local fields or spin–orbit coupling. The free electrons' damping isn't calculated, but taken as 0.1 eV. The transitions between bands are smeared by 0.1 eV, and their lifetimes, which would smooth peaks and dips, are left out.", "A reflectance is a flat surface's at normal incidence, and the colour is that of its mirror reflection in daylight. They and ε are means over polarisations. The film is free-standing and has that mean ε, and the sunlight is AM1.5G. The sphere is far smaller than the wavelength, and a value for a range is a mean over photon energy.", "The lowest plasmon is taken as the first energy at which ε₁ rises through zero with an ε₂ under 2, or under 5 if that zero is sharp. The strongest peak of energy loss can lie far higher. Over 8 eV ε₁ often grazes zero, so the plasmon can be many eV wide, and another zero could have counted. Its energy hasn't been tested against measurement."], "structure": {"cell": {"a": 4.022, "c": 7.025}, "sites": [["Pd", "1a", 0, 0, 0], ["Pd", "4i", 0, 0.5, 0.2884], ["Ge", "1b", 0, 0, 0.5], ["Sb", "1c", 0.5, 0.5, 0]], "relaxed_in": "r²SCAN", "starting_structure": "a calculated one, made by putting other elements into a structure from the Materials Project or the Crystallography Open Database and relaxing it with the learned potential PET-OMat"}, "values": {"unscreened_plasma_energy_of_free_electrons_eV": 4.31, "least_unscreened_plasma_energy_over_polarisations_eV": 4.21, "polarisation_of_plasmon_and_onset": "none, as they are those of the mean ε", "lowest_plasmon_eV": 19.9, "interband_onset_eV": null, "reflectance_percent": {"450 nm": 54, "550 nm": 54, "633 nm": 57, "650 nm": 59}, "permittivity_at_633_nm": {"ε1": -4.7, "ε2": 18}, "interband_ε2": {"0.5 eV": 75, "0.75 eV": 57, "1 eV": 38, "1.25 eV": 30, "1.5 eV": 27, "2 eV": 17, "3 eV": 11, "5 eV": 6.7}, "plasmonic_quality_−ε1/ε2_at_633_nm": 0.27, "colour_CIELAB": {"L*": 79, "a*": 0, "b*": 1, "C*": 1}, "sunlight_absorbed_by_an_opaque_piece_percent": 39, "daylight_through_a_10_nm_film_percent": 26, "width_of_hyperbolic_range_eV": 0.0, "absorption_of_a_small_sphere_in_water_um2_per_um3": {"400 to 700 nm": 18, "700 to 1350 nm": 4.9}, "mean_interband_ε2_from_800_to_2500_nm": 43}, "ground_state": {"method": "r²SCAN", "program": "dft", "energy_above_hull_meV_per_atom": 17, "magnetic_order": "none"}, "notes_on_the_results": {"notes": ["The free electrons' plasma energy is 4.31 eV (4.4 across c and 4.2 along c). The mean ε₁ first rises through zero at 4.56 eV, but with an ε₂ of 6.9 that is too damped to count as a plasmon. The lowest zero that is sharp, or has little loss, is the plasmon at 19.90 eV.", "Up to 8 eV, the mean ε₂ of the transitions between bands has a local peak of 74 at 0.5 eV. It is already over 1 at 0.3 eV, the lowest energy that is looked at, so no onset is given. A clear window, in which it stays under 1 just above the plasmon, is looked for only where the plasmon lies under 5 eV.", "At 633 nm, depending on the polarisation, it reflects 58% across c and 56% along c, a contrast of 2 points.", "The absorption of a small sphere of it in water has no strong, clear peak between 0.5 and 5 eV, but rises to 61 μm² per μm³ by 5 eV. The sphere's plasmon needs ε₁ near −3.5 and a small ε₂.", "From 5.83 eV to 7.73 eV, ε₁ is negative for one polarisation and positive for another, and that is the widest of several such stretches. But to count as hyperbolic it has to be larger in size than ε₂ in both, and no such range is 0.05 eV wide. Within that stretch it comes nearest at 6.14 eV, where ε is 0.54 + 5.0i across c and −0.64 + 6.0i along c."]}, "run_times": {"this_property": ["r²SCAN single point with independent-particle optics (7 atoms, 512 k-points, 121 bands, k·p interpolation between the k-points): 77 s on 4 vCPUs (AMD EPYC)."]}}